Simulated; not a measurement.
{"formula": "Na2ZrSe2S", "space_group": "C2/m", "property": "refractive index and optical absorption", "method": {"name": "r²SCAN by independent particles, moved to HSE06's gap, without excitons, local fields, phonons or spin–orbit coupling", "program": "dft", "known_error": "In our tests on 54 crystals with direct gaps over 1.2 eV, it missed the refractive index measured below the gap by 3% on average, while Abbe numbers were about a quarter too high, and absorption near the edge was often only half the measured."}, "notes": ["The onsets share the error of HSE06's gap. In our tests on 150 semiconductors to which it gave 1 to 4 eV, HSE06 missed the measured gap by 0.3 eV on average, and was up to about 1 eV too narrow in ionic ones.", "Coordinates of k are in the reciprocal axes of the conventional cell.", "The remaining notes are on the crystal's structure and ground state.", "The gap in r²SCAN is typically 20 to 30% too narrow, by our tests."], "caution": "Some of these results are doubtful; see the notes after them.", "structure": {"cell": {"a": 6.894, "b": 11.825, "c": 7.125, "beta": 108.82}, "sites": [["Na", "2a", 0, 0, 0], ["Na", "2d", 0, 0.5, 0.5], ["Na", "4g", 0, 0.3478, 0], ["Zr", "4h", 0, 0.162, 0.5], ["Se", "8j", 0.2443, 0.1799, 0.2712], ["S", "4i", 0.2084, 0, 0.7167]], "relaxed_in": "r²SCAN", "starting_structure": "a calculated one from the Open Quantum Materials Database"}, "values": {"refractive_index_at_long_wavelengths": 2.53, "electronic_permittivity": 6.4, "refractive_index_at_589_nm": 2.86, "refractive_index_at_589_nm_by_polarisation": {"nearly perpendicular to the ab plane": 2.67, "along b": 2.89, "at 7° from a": 3.0}, "birefringence_at_long_wavelengths": 0.191, "birefringence_at_589_nm": 0.336, "abbe_number": null, "onset_of_direct_absorption_at_1_per_μm_eV": 2.57, "onset_above_band_gap_eV": 0.39, "onset_of_direct_absorption_at_10_per_μm_eV": 2.71, "direct_absorption_at_589_nm_per_μm": 0, "efficiency_of_an_ideal_solar_cell_0.5_μm_thick_by_direct_absorption_percent": 9.6}, "ground_state": {"method": "r²SCAN", "program": "dft", "energy_above_hull_meV_per_atom": 4, "magnetic_order": "none"}, "notes_on_the_results": {"notes": ["Every transition is moved up by 0.47 eV, which makes the least direct gap 2.19 eV, as in HSE06. That is also its band gap, to within 0.02 eV.", "The transition across r²SCAN's least direct gap, at the zone-boundary point k = (0, 1, 0), is forbidden or nearly so: its Kane energy 2|p|²/m is under 0.01 eV. The first transition at that point whose mean Kane energy is 1 eV or more lies 0.37 eV higher.", "Direct absorption that is under 1 per μm, but can still matter in a thick piece, begins at the least direct gap of 2.19 eV.", "Some polarisation reaches 1 per μm at 2.55 eV, and at 2.66 eV all of them do, a spread of 0.11 eV. The first polarisation lies at 23° from a and the last along b, 90° apart.", "Up to 9 eV, the mean ε₂, smoothed by 0.1 eV, has peaks of 9.0 at 3.6 eV, 9.1 at 5.6 eV and 5.5 at 8.3 eV.", "The mean index rises by 0.5157 from 656 to 486 nm, for an Abbe number of 3.6, which doesn't count, since the crystal absorbs at or near those wavelengths.", "Sunlight (AM1.5G) offers 10.9 mA/cm² above the band gap of 2.18 eV, of which a film 500 nm thick on a mirror, with no reflection at its front, absorbs 5.6. With only the radiative loss of a perfect absorber with that gap, a film's efficiency would be 9.6%.", "Spin–orbit coupling, which is left out, narrows the band gap by 0.08 eV, and may move the onsets by as much. The absorption at 589 nm could then be much stronger."]}, "run_times": {"this_property": ["HSE06 single point with band energies (12 atoms, 36 k-points, bands at 5 k-points): 16 s on 16 vCPUs (AMD EPYC).", "r²SCAN single point with independent-particle optics (12 atoms, 63 k-points, 130 bands, k·p interpolation between the k-points): 78 s on 4 vCPUs (AMD EPYC).", "r²SCAN single point with independent-particle optics (12 atoms, 63 k-points, 1 k-point for the optics, 31 empty bands): 21 s on 4 vCPUs (AMD EPYC).", "Together these used 11 vCPU-minutes."]}}